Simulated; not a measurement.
{"film": "amorphous In–Zn oxide (In:Zn = 5:1)", "defect": "one added H", "series": "Added H atoms in amorphous In–Zn oxide (In:Zn = 5:1), from site to site", "method": "Plane-wave PAW DFT in our DFT code, at the one k-point (¼, ¼, ¼) and at the film's own fixed lattice. r²SCAN found the structures, with the middle of a smooth cutoff at 330 eV in the searches and then at 540 eV. HSE06, DD-PBE0 and HISS are single points at those structures, at 510 eV. DD-PBE0 has 1/ε∞ = 0.244 of exact exchange, by the film's calculated ε∞, and HISS is a double range-separated hybrid. An even number of electrons was relaxed without spin, and then tested for a lower magnetic state in r²SCAN, but in the hybrids only at saddles with a narrow gap. \"HSE06, relaxed\" is no single point, but has each structure converged again in HSE06. At each charge DFT relaxed starting structures about the site, and for a full shell that stayed there a learned potential proposed more. The lowest form at the site was taken, which needn't be the lowest in the cell. Where hops were searched, it then settled, step by step, into any lower minimum that it reaches with its electrons kept, either over less than 0.2 eV or, if that minimum is no hop away, by a way no higher than its lowest hop. Values are for the settled form unless they say otherwise. H was searched throughout one sphere, of radius 3.5 Å about an O, so its forms lie at different places. At +1 it's a hydroxyl. At −1 it was searched as H⁻ on metal, and separately as a hydroxyl beside two electrons that metals trap within 4.2 Å of the H, and a level takes the lower of those in each method unless it says otherwise. That second search mostly began by drawing two metals together as the O between them made way. It had no learned potential, hops or settling, so how fast its form arises is unknown, and charge 0 wasn't started from it. A formation energy has the Fermi level at the conduction edge, counts O from ½O₂ and H from ½H₂ at rest, and has Kumagai and Oba's correction for a charge's images. A level (q/q′) is the Fermi level at which those charges tie. Levels are counted from the same method's conduction edge in the perfect cell, with its atoms at rest, so a negative one is in the gap and a positive one in the band. That edge is at Γ, from a 2×2×2 mesh. Electrons that spread over more than a quarter of the atoms are the band's, and give no value. Atoms' shares and charges, lengths and harmonic wavenumbers are r²SCAN's. A free energy adds the ideal gas and three modes for each atom that comes or goes, and no other change in the film's vibrations or edges. To see whether the glass itself had relaxed, each full shell's form was undone, with any missing O put back in the best of up to 25 holes. A form one hop away wasn't, and may include such a gain. It's the end of one of the lowest few hops, and others may end lower. In, Ga and Zn count as bonded to O within 2.65, 2.35 and 2.5 Å, and to H within 2.45, 2.2 and 2.25. A bond to O is broken or made if it passes that by 0.15 Å on both sides. Coordinates are in Å from the O, the vacant site, the H or the middle of two H.", "film's_making": "The film is modelled by 7 cubic, periodic and stoichiometric cells of 174 atoms, with no surface and no hydrogen of their own. A learned potential cooled each from a melt, at 30 K/ps from 1,900 to 700 K, at no pressure. Most compositions were cooled more slowly, but those like this one then tend to crystallise. 1 more of this film's cells was dropped for beginning to crystallise. r²SCAN relaxed the cells to zero pressure, though a cube keeps a shear stress of about 1 GPa, and aged them: it put a vacancy (neutral, and +2) or a proton at each O, or a hydride beside each metal atom, relaxed, undid that and relaxed again, and kept any form that was over 0.04 eV lower with no O–O or metal–metal bond. A wider search can still find lower ones. A sputtered or ALD film isn't made so, and its structure may differ.", "known_errors": "At 34 sites r²SCAN's search was repeated with twice the effort and another seed. Of their 60 forms, 49 kept their energy within 0.05 eV. Seven came out lower, by up to 0.4 eV (about 30% of r²SCAN's gap), and four higher, by up to 0.75. Forms in five compositions were relaxed again in cells eight times as large, in r²SCAN at the lower cutoff and with no new search. Some bare vacancies then gave their electrons to the band, and fell by 0.4 to 1.5 eV (30% of r²SCAN's gap or more), so the small cell can hold forms that a film wouldn't. They were all three neutral ones whose filled level lay within 0.3 eV of the conduction edge, three of 13 from there to 0.7, and seven of nine at +1 within 0.6, but none of 13 deeper forms. With electrons kept at the defect, 39 levels moved by 0.05 eV (root mean square; 4% of that gap), and 81 formation energies by 0.06, but 20 others, in which more than five atoms move over 0.5 Å, by 0.18 (15%). At the same structures, 16 r²SCAN levels differed in VASP by 0.04 eV, and 40 formation energies by 0.07 (root mean squares; 3 and 5% of the gap). From each method's conduction edge, 29 levels lay on average 0.57 eV higher in r²SCAN than in the RPA with G₀W₀'s edge, and 0.40 higher in HSE06 (19 and 14% of G₀W₀'s gap). DD-PBE0's and HISS's differed from the RPA's by 2 and 5% of it (root mean squares), though their gaps are 17% wider. Those tests were made before the hydroxyl was searched at −1. With about twice the starts its energy stayed within 0.05 eV at 17 of 24 sites, fell at six, by up to 0.3 eV (about 25% of r²SCAN's gap), and rose at one, by 0.4. A site then also starts from the whole cell's other minima, which lowered about one in eight, by a median of 0.3 eV and up to 1.2. Others may be missed by as much. In cells eight times as large, 20 forms with two electrons trapped beside one H were relaxed again too. Five of the nine whose filled level lay over r²SCAN's conduction edge or within 0.3 eV of it gave them to the band, but none of 11 deeper ones. With their electrons kept, their levels moved by 0.05 eV (root mean square; 3% of r²SCAN's gap). With the hydroxyl, 13 r²SCAN levels differed in VASP by 0.02 eV (2% of the gap), and 11 lay on average 0.57 eV over the RPA's, HSE06's 0.36 over, DD-PBE0's 0.04 under and HISS's 0.06 over (19, 12, 1 and 2% of G₀W₀'s gap). The correction for images puts its whole charge at the H, which by a model of two point charges lowers its level by about 0.02 eV.", "lab_check": "We found no measured thermodynamic level or formation energy of this defect in an amorphous film, so those and their trends with composition are unchecked. r²SCAN and HSE06 make H a shallow donor in crystalline ZnO, In₂O₃ and β-Ga₂O₃, as H or muonium is observed to be, while DD-PBE0 and HISS put its (+1/−1) level 0.3 eV under β-Ga₂O₃'s conduction edge. In dense amorphous InGaZnO₄ each method makes the lowest H⁺ stabler than the lowest H⁻ up to the conduction edge, in all eight cells, and in HSE06 no neutral atom was stable at any of 58 sites, as measured carriers and muons imply. A hydroxyl beside two trapped electrons, which was searched after that check, is stabler than the cell's lowest H⁺ at the edge in one of them in DD-PBE0 and HISS, and in none in r²SCAN or HSE06. With no bar set, H⁻'s filled level there (at the 50 or so sites where it stood out from the valence band) was on average 27% shallower in HSE06 than a measured state that grows with H but may be OH's, and 3 to 6% deeper in HISS and DD-PBE0. Five of hydrogen's harmonic wavenumbers in crystalline ZnO and In₂O₃ were 5.3% from measured ones in r²SCAN (root mean square, with the stretches' anharmonicity taken out), which just misses our bar of 5%. HSE06's gap of amorphous InGaZnO₄ is 21% under measured ones, and DD-PBE0's and HISS's are 8 to 9% over.", "cell": {"atoms": "In60 Zn12 O102", "side_Å": 13.25, "film's_density_g/cm³": 6.63}, "site": "cell 4, site 150, an O that was chosen at random, apart from its cell's others", "cell's_gap_eV": {"r²SCAN": 0.75, "HSE06": 1.75, "DD-PBE0": 2.38, "HISS": 2.64, "HSE06, relaxed": 1.83}, "calculated_static_permittivity_in_the_correction": 15.4, "charges": [{"charge": "+1", "starting_structures": "58, of which 8 went to another place or bonding", "hydrogen_is": "a hydroxyl", "hydrogen": [{"nearest_O_Å": 0.983, "next_O_Å": 1.77, "between_those_O_Å": 2.55, "nearest_O's_metals": "In at 2.18 Å (6 O), In at 2.19 Å (5 O), In at 2.32 Å (6 O)", "Bader_charge_e": 0.59}], "from_the_chosen_site_Å": 2.37, "film's_change": {"furthest_move": "O by 0.37 Å"}, "atoms_within_3.5_Å_xyz": "H 0.00 0.00 0.00; O 0.50 -0.21 0.82; O 0.20 1.20 -1.28; Zn -1.36 1.81 -0.40; O -0.61 -1.92 -1.21; In 2.14 0.97 -0.30; In 0.93 -2.25 0.18; O -2.08 0.92 1.31; In -1.03 -0.57 2.35; O 2.52 -1.20 -0.79; O -1.08 -2.61 1.55", "H's_wavenumbers_cm⁻¹": [3387, 1050, 940], "formation_energy_eV": {"r²SCAN": -1.37, "HSE06": -1.29, "DD-PBE0": -1.01, "HISS": -1.0, "HSE06, relaxed": -1.25}, "of_which_the_images'_correction_in_r²SCAN_eV": 0.09, "to_add_for_a_free_energy_eV": {"for its H, against 0.05 bar of H₂": {"100 °C": 0.45, "250 °C": 0.58}}}, {"charge": "0", "searched_without": "any start from the hydroxyl beside trapped electrons, which with one electron may be a form too, and the lowest", "starting_structures": "2, of which 1 trapped their charge elsewhere in the film and 1 gave electrons to the conduction band", "no_form": "r²SCAN found none here, and the hybrids weren't tried."}, {"charge": "−1", "searched_as": "H⁻ on metal", "starting_structures": "45, of which 3 went to another place or bonding and 15 gave electrons to the conduction band", "hydrogen_is": "H on metal", "hydrogen": [{"nearest_O_Å": 2.414, "its_metals": "In at 1.87 Å (4 O), In at 2.04 Å (5 O)", "Bader_charge_e": -0.46}], "from_the_chosen_site_Å": 2.81, "film's_change": {"furthest_move": "O by 1.03 Å", "move_over_0.5_Å": "1 O", "bonds_broken": "1 In–O", "bonds_made": "1 In–O"}, "atoms_within_3.5_Å_xyz": "H 0.00 0.00 0.00; In -0.12 -1.03 -1.55; In 1.22 1.15 1.15; O 1.96 -0.95 1.04; O -1.61 0.47 -2.01; O -2.55 0.59 0.66; O 0.10 2.74 0.23; O 1.63 -0.20 -2.28; In -1.74 2.12 -0.63; O -0.14 0.69 2.79; Zn -1.87 -0.26 2.30; O -1.73 -2.25 -1.16; In 0.75 -2.31 2.12; In 3.16 -0.40 -0.84; O -1.36 -2.09 2.16; O 2.95 1.55 -0.02; In -3.20 -0.75 -0.88", "H's_wavenumbers_cm⁻¹": [1444, 853, 596], "highest_filled_Kohn–Sham_level_with_over_8%_on_H,_where_near_or_over_the_valence_edge_eV": {"r²SCAN": -0.83, "HSE06": -1.53, "DD-PBE0": -2.16, "HISS": -2.36, "HSE06, relaxed": -1.59}, "formation_energy_eV": {"r²SCAN": 2.02, "HSE06": 1.96, "DD-PBE0": 1.67, "HISS": 1.6, "HSE06, relaxed": 1.91}, "of_which_the_images'_correction_in_r²SCAN_eV": 0.09, "a_lower_form_one_hop_away": {"hop": "H moves among the metals", "barrier_in_r²SCAN_eV": 0.79, "formation_energy_eV": {"r²SCAN": 1.77, "HSE06": 1.63, "DD-PBE0": 1.35, "HISS": 1.23, "HSE06, relaxed": 1.54}}, "to_add_for_a_free_energy_eV": {"for its H, against 0.05 bar of H₂": {"100 °C": 0.29, "250 °C": 0.41}}}, {"charge": "−1", "searched_as": "a hydroxyl beside two trapped electrons", "starting_structures": "96, of which 77 gave electrons to the conduction band, 6 trapped their charge elsewhere in the film and 1 went to another place or bonding", "hydrogen_is": "a hydroxyl", "hydrogen": [{"nearest_O_Å": 0.972, "next_O_Å": 2.27, "between_those_O_Å": 3.17, "nearest_O's_metals": "In at 2.22 Å (6 O), In at 2.29 Å (5 O), In at 2.40 Å (6 O)", "Bader_charge_e": 0.55}], "trapped_electrons": {"of_the_highest_filled_level": "In with 3 O has 21% (and gains 0.72 e), In with 5 O has 9% (and gains 0.26 e)", "closest_of_those_metals": "In–In at 2.89 Å, against 3.60 in the perfect film"}, "from_the_chosen_site_Å": 1.4, "film's_change": {"furthest_move": "O by 1.44 Å", "move_over_0.5_Å": "2 O and 1 In", "bonds_broken": "3 In–O", "bonds_made": "4 In–O"}, "atoms_within_3.5_Å_xyz": "H 0.00 0.00 0.00; O -0.11 -0.77 0.59; O 1.19 1.77 -0.80; Zn -0.23 2.55 0.15; In 1.99 -1.39 0.92; In -1.33 -2.17 -0.75; O -1.04 1.75 1.83; O 2.00 0.59 1.79; In 0.13 0.23 2.76; In 0.72 -1.10 -2.47; O -2.74 -0.50 -0.47; O -2.00 2.21 -0.86; In -2.87 1.15 0.93; O 0.79 -1.89 2.77; In -2.50 0.61 -2.30", "H's_wavenumbers_cm⁻¹": [3608, 863, 818], "trapped_electrons'_Kohn–Sham_level_eV": {"r²SCAN": 0.03, "HSE06": -0.42, "DD-PBE0": -1.01, "HISS": -0.84, "HSE06, relaxed": -0.57}, "formation_energy_eV": {"r²SCAN": 1.46, "HSE06": 1.38, "DD-PBE0": 1.1, "HISS": 1.3, "HSE06, relaxed": 1.33}, "of_which_the_images'_correction_in_r²SCAN_eV": 0.06, "to_add_for_a_free_energy_eV": {"for its H, against 0.05 bar of H₂": {"100 °C": 0.44}}, "relaxed_at_+1,_in_r²SCAN_at_the_lower_cutoff": {"over_the_form_given_at_+1_eV": 0.6, "film's_furthest_atom_from_its_first_place_Å": 0.99}}], "level_(+1/−1)_from_the_conduction_edge_eV": {"r²SCAN": 1.42, "HSE06": 1.33, "DD-PBE0": 1.06, "HISS": 1.15, "HSE06, relaxed": 1.29}, "that_level_with_each_form_at_−1_eV": {"searched as H⁻ on metal": {"r²SCAN": 1.7, "HSE06": 1.62, "DD-PBE0": 1.34, "HISS": 1.3, "HSE06, relaxed": 1.58}, "searched as a hydroxyl beside two trapped electrons": {"r²SCAN": 1.42, "HSE06": 1.33, "DD-PBE0": 1.06, "HISS": 1.15, "HSE06, relaxed": 1.29}}, "that_level_with_the_lower_forms_one_hop_away_eV": {"r²SCAN": 1.42, "HSE06": 1.33, "DD-PBE0": 1.06, "HISS": 1.12, "HSE06, relaxed": 1.29}, "stable_charge_at_the_conduction_edge,_before_any_hop": {"r²SCAN": "+1", "HSE06": "+1", "DD-PBE0": "+1", "HISS": "+1", "HSE06, relaxed": "+1"}, "those_methods_agree_on_it": true, "notes": ["In the first form at −1, the film doesn't go back once the defect is undone, but in r²SCAN stays 0.20 eV over where it began.", "In the second form at −1, in r²SCAN, the highest filled level lies over the conduction edge or within 0.3 eV of it, so in a larger cell the band may take its electrons.", "In the second form at −1, the film doesn't go back once the defect is undone, but in r²SCAN stays 0.11 eV over where it began."], "note_on_the_runs": "A run of rough relaxations has up to four, with the time of all and the steps of the longest.", "run_times": ["rough r²SCAN relaxations of a search, in our DFT code, 31 runs (174 to 175 atoms): 60 to 749 s each on 8 vCPUs (AMD EPYC, Intel Xeon).", "relaxations with a learned potential, and not DFT, 2 runs (175 atoms): 6 to 8 s each on one shared H100.", "r²SCAN relaxation and single point, in our DFT code, 5 runs (174 to 175 atoms): 159 to 199 s each on 8 vCPUs (AMD EPYC).", "single points in HSE06, DD-PBE0, HISS, with the search for lower states, in our DFT code, 3 runs (174 to 175 atoms): 38 to 54 s each on one H200.", "HSE06 relaxation and single point, in our DFT code, 3 runs (174 to 175 atoms): 20 to 27 s each on one H200.", "r²SCAN force constants by finite differences, in our DFT code, 3 runs (175 atoms): 159 to 479 s each on 8 vCPUs (AMD EPYC).", "the molecule H₂ in each method, in our DFT code (2 atoms): 63 s on one H200.", "rough r²SCAN relaxations of a search, in our DFT code, 26 runs (174 to 175 atoms): 195 to 2,894 s each on 4 vCPUs (AMD EPYC, Intel Xeon).", "single points in HSE06, DD-PBE0, HISS, with the search for lower states, in our DFT code (175 atoms): 52 s on one H100.", "HSE06 relaxation and single point, in our DFT code (175 atoms): 27 s on one H100.", "rough r²SCAN relaxations of a search, in our DFT code (174 atoms): 12 s on one H200.", "r²SCAN relaxation and single point, in our DFT code (174 atoms): 16 s on one H200.", "single points in r²SCAN, HSE06, DD-PBE0, HISS, with the search for lower states, in our DFT code (174 atoms): 130 s on one H200.", "single points in HSE06, with the search for lower states, in our DFT code (174 atoms): 44 s on one H200."]}